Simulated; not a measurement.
{"formula": "Ca2AuGa5", "space_group": "Cmcm", "property": "electric field gradients and quadrupole couplings", "method": {"name": "r²SCAN", "program": "dft", "known_error": "These runs use's own PAW data, which differ from the ground state's."}, "notes": ["The gradients are for atoms at rest. Vzz is the tensor's principal value of largest size. A coupling is the size of eQVzz/h, for the isotope's tabulated quadrupole moment Q (Stone, IAEA, INDC(NDS)-0833, 2021). A site's number counts its element's sites in the structure's order.", "Spin–orbit coupling is left out, which can move the gradients at and beside Au. In our tests it moved some heavy elements' by next to nothing, and Bi's in Bi₂Se₃ by over half."], "caution": "Some of these results are doubtful; see the notes after them.", "structure": {"cell": {"a": 4.256, "b": 16.736, "c": 9.138}, "sites": [["Ca", "4a", 0, 0, 0], ["Ca", "4c", 0, 0.1956, 0.25], ["Au", "4c", 0, 0.5538, 0.25], ["Ga", "4c", 0, 0.4033, 0.25], ["Ga", "8f", 0, 0.1921, 0.6069], ["Ga", "8f", 0, 0.3525, 0.5253]], "relaxed_in": "r²SCAN", "starting_structure": "a calculated one from the Alexandria database"}, "values": {"sites": {"Ca1": {"Vzz_1e21_V_per_m2": 1.62, "asymmetry": 0.09, "isotope": "43Ca", "quadrupole_coupling_size_MHz": 1.6, "highest_NQR_line_MHz": 0.343}, "Ca2": {"Vzz_1e21_V_per_m2": -1.19, "asymmetry": 0.2, "isotope": "43Ca", "quadrupole_coupling_size_MHz": 1.17, "highest_NQR_line_MHz": 0.25}, "Au": {"Vzz_1e21_V_per_m2": 32.5, "asymmetry": 0.08, "Vzz_axis": "along a", "isotope": "197Au", "quadrupole_coupling_size_MHz": 429, "highest_NQR_line_MHz": 215}, "Ga1": {"Vzz_1e21_V_per_m2": 5.64, "asymmetry": 0.54, "isotope": "69Ga", "quadrupole_coupling_size_MHz": 23.3, "highest_NQR_line_MHz": 12.2}, "Ga2": {"Vzz_1e21_V_per_m2": -5.05, "asymmetry": 0.91, "isotope": "69Ga", "quadrupole_coupling_size_MHz": 20.9, "highest_NQR_line_MHz": 11.8}, "Ga3": {"Vzz_1e21_V_per_m2": 4.09, "asymmetry": 0.07, "isotope": "69Ga", "quadrupole_coupling_size_MHz": 16.9, "highest_NQR_line_MHz": 8.46}}}, "ground_state": {"method": "r²SCAN", "program": "dft", "energy_above_hull_meV_per_atom": 29, "magnetic_order": "none"}, "notes_on_the_results": {"notes": ["By Löwdin's projections in the DFT code, Au's d orbitals hold 9.61 electrons, and dxy + dx²−y² − (dxz + dyz)/2 − dz² is −0.06, with z along the axis of Vzz. These counts move charge from anions to cations, so they compare only between sites with like neighbours, and to about 0.03 electron. A positive imbalance makes Vzz more positive, but uneven p orbitals, which aren't counted, often outweigh it.", "The gradient at Au is less sure than the known error says. Those of linear gold(I) were 11 to 38% too small, and those of square-planar gold(III) up to 1.9 mm/s off, most of all where the measured one is near zero.", "At Ca1, Ca2, Ga1, Ga2 and Ga3, a coarser mesh of k-points may change the gradient by up to a quarter, or by 0.04 × 10²¹ V/m² where it is small.", "Where the asymmetry is near 1, Vzz's sign and axis say little."]}, "run_times": {"this_property": ["r²SCAN single point with electric field gradients (16 atoms, 600 k-points): 94 s on 4 vCPUs (Intel Xeon).", "r²SCAN single point with electric field gradients on a coarser k-mesh as a check (16 atoms, 270 k-points): 44 s on 4 vCPUs (Intel Xeon).", "r²SCAN single point (16 atoms, 270 k-points): 22 s on 16 vCPUs (AMD EPYC).", "Together these used 15 vCPU-minutes."]}}